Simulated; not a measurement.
{"formula": "V6NS2", "space_group": "C2/m", "property": "altermagnetism and spin splitting", "method": {"name": "r²SCAN", "program": "dft", "known_error": "Its classing of a given order agreed with a second analysis for all 137 antiferromagnets in our tests, so it is as sure as the calculated order and structure."}, "notes": ["In the calculated order, spins are opposed in all of the V3–V3 pairs at 2.47 Å and in none of the V1–V3 pairs at 2.81 Å. An element's sites are numbered as they come in the structure. The real crystal's pattern can be another."], "caution": "The crystal's structure or ground state is in some doubt; see the notes after the results.", "structure": {"cell": {"a": 9.735, "b": 3.127, "c": 7, "beta": 91}, "sites": [["V", "4i", 0.0449, 0, 0.7156], ["V", "4i", 0.3535, 0, 0.567], ["V", "4i", 0.3776, 0, 0.9496], ["N", "2a", 0, 0, 0], ["S", "4i", 0.2643, 0, 0.2437]], "relaxed_in": "r²SCAN", "starting_structure": "a calculated one from the Alexandria database"}, "values": {"is_altermagnet": false, "largest_spin_moment_within_a_sphere_μB": 0.67}, "ground_state": {"method": "r²SCAN", "program": "dft", "energy_above_hull_meV_per_atom": 147, "magnetic_order": "antiferromagnetic", "kind_of_order_is_decided_in_this_method": false}, "notes_on_the_results": {"notes": ["It isn't an altermagnet, since an inversion takes one spin's atoms to the other's, which makes the two spins' bands the same at every k-point. None of the orders that were searched is one.", "The remaining notes are on the crystal's structure and ground state.", "The magnetic order is undecided, since the lowest states are too close to rank with confidence. DFT often gives a metal weak moments that the real one lacks, so this one's may not be real."]}}